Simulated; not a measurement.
{"formula": "KPuO(AsO4)", "space_group": "C2/c", "property": "magnetic ordering temperature, exchange couplings and magnons", "method": {"name": "r²SCAN+U (U = 1 eV on Pu) fit to collinear orders' energies, with a classical Monte Carlo", "program": "The DFT code and UppASD 6.0.2", "known_error": "Our tests had too few crystals with such spins to give its error."}, "notes": ["These values belong to the calculated collinear order, which may well not be the real one, and another order would have others.", "The couplings are from the energies of collinear orders, with the relaxed crystal held. 16 runs were made, in cells of up to 32 atoms. The k-meshes have 18 to 36 points.", "The Curie–Weiss temperature is much rougher than an ordering temperature, and can have the wrong sign where couplings compete.", "With the same couplings, quantum spins S would have mean-field and Curie–Weiss temperatures (S + 1)/S times as large as these classical ones.", "With a U the couplings and magnons may still be too strong. Classical spins order too low, which can hide that in the temperature.", "The remaining notes are on the crystal's structure and ground state.", "r²SCAN+U can choose the wrong magnetic order, or give one to a crystal that really has none."], "caution": "Some of these results are doubtful; see the notes after them.", "values": {"curie_temperature_K": null}, "structure": {"cell": {"a": 7.413, "b": 9.818, "c": 7.895, "beta": 115.01}, "sites": [["K", "4e", 0, 0.3341, 0.25], ["Pu", "4a", 0, 0, 0], ["As", "4e", 0, 0.6845, 0.25], ["O", "4e", 0, 0.0691, 0.25], ["O", "8f", 0.0913, 0.2163, 0.6281], ["O", "8f", 0.1783, 0.4193, 0.9]], "relaxed_in": "r²SCAN+U (U = 1 eV on Pu)", "starting_structure": "a calculated one from the Alexandria database"}, "ground_state": {"method": "r²SCAN+U", "program": "dft", "energy_above_hull_meV_per_atom": 14, "magnetic_order": "ferromagnetic", "kind_of_order_is_decided_in_this_method": false}, "notes_on_the_results": {"notes": ["Because of the f moments of Pu, none of the figures below is given as a value.", "They are fitted to E = −Σ J e·e over pairs of unit vectors, so a positive J favours parallel spins. There are 7 couplings, out to 7.9 Å, which take in those of longer bonds. Of the couplings, 2 are too small to tell from none, and taken as none. The fit misses the energies by 0.01 meV per spin, where those energies span 13 meV per spin. The spins are Pu 4.0 μB, by the orders' net moments. Spin–orbit coupling is left out, and the functional describes the f moments of Pu badly, so what follows may be far from the truth.", "The chief couplings in meV, each with the first atom's number of such neighbours: Pu–Pu +6.54 (2 at 3.95 Å), +0.04 (2 at 6.15 Å), +0.04 (4 at 6.41 Å), +0.02 (2 at 6.77 Å), +0.52 (2 at 7.90 Å).", "All of one atom's couplings add up to: Pu +14.4 meV.", "In the model this order is stable against every small turn, so no spiral, canting or other order lies lower.", "In a classical Monte Carlo (UppASD) it orders at 12 K, against 56 K in mean field. Its couplings of over a twentieth of the strongest join the spins only into chains. The Monte Carlo's figure then rests on what little holds the order together, and on the shape of the sample that was simulated, so it isn't given as a value. Whether and where the real crystal orders would also depend on quantum fluctuations and on the anisotropy, which is left out. The Curie–Weiss temperature is +56 K for these classical spins.", "Magnons, by UppASD's linear spin-wave theory without anisotropy: their band is 13 meV wide, and the stiffness D of ħω = Dq² is 5.1 meV Å², the geometric mean of three principal values that run from 1.2 to 67. That is an exchange stiffness A of 0.06 pJ/m.", "The remaining notes are on the crystal's structure and ground state.", "The ground state's moments on plutonium are the spins alone, without the orbital moments that spin–orbit coupling brings. The real moments on plutonium, and their order, may be quite different, or they may vanish.", "The magnetic order is undecided, since the lowest states are too close to rank with confidence."]}, "run_times": {"this_property": ["r²SCAN+U single point, 15 runs (spin-polarised): from 16 s (16 atoms, 36 k-points) to 2.1 min (32 atoms, 24 k-points) on 16 vCPUs, summing to 17 min.", "r²SCAN+U single point (16 atoms, 36 k-points, spin-polarised): 64 s on 4 vCPUs (Intel Xeon).", "UppASD, classical Heisenberg Monte Carlo temperature scan with the model's ground state and spin waves (2 spins and 12 couplings per cell, supercells of some thousands of spins): 16 s on 16 vCPUs (Intel Xeon).", "Together these used 4.6 vCPU-hours."]}}